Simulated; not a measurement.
{"title": "A matched pair for the selective deposition of Mo: MoOCl₄, with no inhibitor, on Mo(110) and on TiO₂", "precursor": "MoOCl₄ [tetrachlorooxomolybdenum]", "co-reactant": "H₂ [hydrogen]", "series": ["Selective deposition: each precursor, with no inhibitor, on two surfaces. The first is bare Mo(110), and the second is amorphous TiO₂ with 4.1 OH per nm²", "Selective deposition: MoOCl₄ [tetrachlorooxomolybdenum], with no inhibitor, on two surfaces. The first is bare Mo(110), and the second is each member in turn"], "method": "Plane-wave PAW DFT, on periodic slabs. Learned potentials quenched any glass and proposed the poses and paths, and r²SCAN+rVV10 refined the lowest, so it gives the structures, bond lengths and charges. The other functionals' energies are single points on those structures, with hybrids only where the slab has a gap. A lower pose or path may exist, and only a few sorts of first reaction were searched.", "known_errors": "Such calculations failed our test of whether they predict a measured selectivity. A kinetic rule, which we fixed beforehand, turned their energies into a call of growth on one surface, on the other, or with no selectivity. It was right for 22 of 50 published cases (44%), where always saying “no selectivity” is right for 25. Of the 25 selective cases it got 6 and had 3 backwards, and it called 9 of the other 25 selective. Where all the functionals agreed it was right for 19 of 38. On 24 further cases it got 11, as does that same guess. This tests the slabs, the energies and that rule together, and says nothing of any one energy's accuracy. The simpler comparisons of rates that are given here weren't tested themselves, and neither they nor the methods' agreement should be read as a forecast of whether or where a film grows. Each surface is one small, ideal patch, which is taken to stay as it is. A rate is that of the most reactive site that was found, however scarce, so a face with few such sites can seem as reactive as one with many. Steps, grain boundaries, dirt, later reactions, the precursor's decomposition in the gas and the growth of nuclei are left out, so a ratio of first steps' rates isn't a film's selectivity. This method's transition states missed our check against measurements: r²SCAN+rVV10 put 18 of 19, mostly of small molecules on silicon and metals, lower against the gas than experiments do, and was off by 0.38 eV on average (76% of their mean size, or 3.7 decades in a rate at 250 °C), and rev-vdW-DF2 by 0.30 eV (59%). A second check judged r²SCAN+rVV10's mean errors by pass marks that we fixed beforehand. Its measurements are mostly of small molecules, and its desorptions mostly of weakly bound ones, near 200 K. The 55 free-energy barriers to desorption from metals were 22% off, mostly too high, which passes, but is no better than guessing one value for all (rev-vdW-DF2 was 30% off, mostly too low, and misses). Without Au and Ag r²SCAN+rVV10's error is 32%, which would miss. The 31 on bare oxides and graphite were 18% off, which passes (rev-vdW-DF2 was 29% off, and misses). The 20 prefactors of desorption were 1.5 decades off, mostly too high, which only just passes, but is no better than guessing one value for all. The 16 free-energy barriers to a first reaction on metals were 26% off, mostly too low, which misses (rev-vdW-DF2 was 26% off, mostly too low, and misses). The 14 free-energy barriers to a layer's decomposition on metals were 51% off, mostly too high, which misses, and is no better than guessing one value for all (rev-vdW-DF2 was 50% off, and misses). The worst was four times too high, in a perfect layer that left its fragments no free site, and 3 more layers gave no value. The 10 chances that a precursor reacts at a collision were 4.2 decades off, too high in 8, which misses, and is no better than guessing one value for all (rev-vdW-DF2 was 4.0 decades off, too high in 8, and misses). About half of those references are our estimates from the dose that saturates a face, whereas the calculation is for its best site. The 12 chances that H₂ or CH₄ reacts at a collision with a metal were 1.6 decades off, too high in 12, which passes (rev-vdW-DF2 was 1.0 decades off, too high in 10, and passes). The 43 full layers' densities were 27% off, which misses. On metals the outcome was right for 42 of 43 molecules that react on heating, and 18 of 27 that leave whole, which misses. Another 5 of its slowest cases hadn't ended. No rate was checked for a precursor of Mo, Ru or Hf, on a native oxide, or for any precursor on a layer.", "definitions": "Energies are electronic ones, in eV, with no zero-point term. A binding energy, a top and a reaction energy count from the surface and the molecule apart, and are negative where they lie lower. A reaction's top is its highest saddle, or what stands in for one, and its products may lie higher still. Its barrier is that top above the whole molecule's bound state, as it's given. No barrier was searched between that state and the gas or a path's start, so the desorption barrier is taken as the binding's size. A reaction's values are those of the site where its path was followed, and its product may lie lower at another. A table of the fastest reaction's rates takes each method's own fastest at each temperature. A star marks what is bound to the surface, and ·H a molecule or ligand that has taken up a hydrogen.", "rates": {"about": "Rates are by transition-state theory, from each named method's energies on r²SCAN+rVV10's structures, with a value for each temperature. The spread is the range of the methods' logarithms. rev-vdW-DF2 and optB88-vdW are close kin, so their agreement shows little. Gases are ideal, with their translation, rigid rotation, symmetry number and spin. Calculated vibrations are r²SCAN+rVV10's harmonic ones, of the whole molecule and of the surface's light atoms that it engages. A small imaginary one counts as real, and any under 50 cm⁻¹ is raised to that. Estimated vibrations come from a rule of ours, which turns a gas's rigid motions into soft vibrations and is fitted to calculated ones, so their prefactors are only typical ones. On 919 calculated states, most of them outside that fit, it misses the free energy's thermal part by 12% on average (about 13-fold in a rate at 280 °C), and by far more with bulky ligands, so it's shifted to match a like calculated state where there is one. Where H₂ meets a precursor's fragment, the estimate for a top or an added product is instead the median of the like calculated ones, which misses those by 7% on average. Every site is taken to cover 0.2 nm², to match the calculated one, to ignore its neighbours and to trap each molecule that strikes it while it's empty. Desorption follows from that by detailed balance. “At once” marks a constant over kT/h, about 10¹³ s⁻¹, where this theory fails and no spread is given. A reaction's rate is how fast an unreacted site is converted for good, if that were its only reaction. A product can fall back until its by-product leaves, or until a further step uses it up, which is assumed to take a second. Only the time that a site spends unreacted is counted, so a rate can exceed that step's. An H atom that splits off an arriving molecule on a metal is assumed not to return. The rate includes the wait for a molecule, so it can't exceed the collisions, and methods that all reach that limit may still differ on the barrier. Tunnelling, other conformers and a weakly bound molecule's free gliding are left out, so the spread isn't the whole error. These are single steps on an ideal face, and not rates of growth.", "celsius": [250, 400, 550], "pressures_Pa": {"precursor": 10, "co-reactant": 100}}, "surfaces": {"Mo(110)": {"is": "bare Mo(110)", "work_function_eV": {"r²SCAN+rVV10": 4.74}}, "TiO₂": {"is": "amorphous TiO₂ with 4.1 OH per nm²", "note": "This is one patch of 1.5 nm² of one glass, whose sites differ from each other and from other patches'. It has a hollow about 5 Å deep. In r²SCAN+rVV10 its three water molecules gain 1.35, 1.05 and 0.44 eV in turn, so the last is too weakly bound to stay even in moist air, and the second would probably desorb in a hot, dry reactor.", "slab's_band_edges_from_the_vacuum_eV": {"r²SCAN+rVV10": {"highest_filled": -7.82, "lowest_empty": -4.6}, "HSE06-D3(BJ)": {"highest_filled": -8.55, "lowest_empty": -4.15}}}}, "precursor_on_the_clean_surfaces": {"Mo(110)": {"cell": "1.12 nm², 64 atoms before the gas, 3×3 k-points and 540 eV", "doubts": ["Some of these results are doubtful; see the notes after them."], "whole_molecule": "No adsorbed state in which it stays whole is given.", "fastest_reaction_by_r²SCAN+rVV10_at_400_C": {"equation": "MoOCl₄ → MoOCl₃* + Cl*", "doubts": ["Some of these results are doubtful; see the notes after them."], "sort": "scission of its Mo–Cl bond", "bader_charge_of_the_gas's_atoms_at_its_end_e": -2.13, "reaction_energy_eV": {"r²SCAN+rVV10": -7.1, "rev-vdW-DF2": -6.48, "optB88-vdW": -6.42, "spread": "0.68 eV (10%)"}, "vibrations": "calculated", "notes_on_the_results": {"doubts": ["No barrier was found on the path to its product, so its rate is an upper limit."]}}, "log10_rate_of_the_fastest_reaction_per_site_per_second": {"r²SCAN+rVV10": [4.2, 4.1, 4.1], "rev-vdW-DF2": [4.2, 4.1, 4.1], "optB88-vdW": [4.2, 4.1, 4.1], "spread": [0.0, 0.0, 0.0]}, "other_reactions": [{"equation": "MoOCl₄ → MoCl₄* + O*", "doubts": ["Some of these results are doubtful; see the notes after them."], "r²SCAN+rVV10": {"reaction_energy_eV": -8.04}, "notes_on_the_results": {"doubts": ["Its saddle is DFT's version of a proposed path's top, and wasn't joined to the reactants and the product, so a higher one may lie on the way.", "Its reaction energy is that of a lower form of the product, to which no way was calculated."]}}], "notes_on_the_results": {"doubts": ["No bound state of the whole molecule was found.", "The search for poses also met a reacted state (MoOCl₄ → MoOCl* + Cl* + Cl* + Cl*) at about -8.4 eV in r²SCAN+rVV10, below the bound molecule and every product on the surface that is given. No path to it is given, so the molecule may be held more firmly than these values and rates suggest."]}}, "TiO₂": {"cell": "1.46 nm², 117 atoms before the gas, 1×1 k-points and 540 eV", "doubts": ["Some of these results are doubtful; see the notes after them."], "whole_molecule": {"held_by": "1 bond between its Mo and the face's O and 2 bonds between its Cl and the face's Ti", "shortest_distances_Å": {"its Mo to the face's O": 2.28, "its Cl to the face's Ti": 2.75}, "its_most_stretched_bond": "Mo–Cl, by 5%", "bader_charge_of_the_bound_molecule_e": -0.02, "binding_energy_eV": {"r²SCAN+rVV10": -1.25, "rev-vdW-DF2": -0.98, "optB88-vdW": -1.18, "HSE06-D3(BJ)": -1.35, "ωB97M-V": -1.28, "spread": "0.37 eV (30%)"}, "vibrations": "calculated", "desorption": {"log10_prefactor_per_second_at_400_C": 17.6, "log10_rate_constant_per_second": {"r²SCAN+rVV10": [7.0, 9.4, 10.9], "rev-vdW-DF2": [9.6, 11.4, 12.5], "optB88-vdW": [7.6, 9.9, 11.3], "HSE06-D3(BJ)": [6.0, 8.6, 10.2], "ωB97M-V": [6.7, 9.2, 10.7], "spread": [3.6, 2.8]}}}, "fastest_reaction_by_r²SCAN+rVV10_at_400_C": {"equation": "O–H* + MoOCl₄ → O–MoOCl₃* + HCl", "sort": "exchange of its Cl with the face's O–H", "lengths_at_its_top_Å": {"O–H, parting": 1.24, "H–Cl, forming": 1.54, "Mo–O, forming": 1.9}, "barrier_eV": {"rev-vdW-DF2": 0.53, "optB88-vdW": 0.58, "HSE06-D3(BJ)": 0.65, "ωB97M-V": 0.77}, "reaction_energy_with_the_by_product_in_the_gas_eV": {"r²SCAN+rVV10": -0.86, "rev-vdW-DF2": -0.66, "optB88-vdW": -0.79, "HSE06-D3(BJ)": -0.99, "ωB97M-V": -0.95, "spread": "0.33 eV (38%)"}, "desorption_barrier_of_the_by_product_eV": {"r²SCAN+rVV10": 0.45, "rev-vdW-DF2": 0.38, "optB88-vdW": 0.43, "HSE06-D3(BJ)": 0.41, "ωB97M-V": 0.34, "spread": "0.11 eV (24%)"}, "vibrations": "calculated and estimated", "log10_prefactor_per_second_at_400_C": 12.6, "notes_on_the_results": {"doubts": ["A path with a saddle 0.31 eV lower was passed over, for its poorer product or its other stages."]}}, "log10_rate_of_the_fastest_reaction_per_site_per_second": {"r²SCAN+rVV10": [4.1, 3.8, 3.2], "rev-vdW-DF2": [1.7], "optB88-vdW": [4.1, 3.4, 2.7], "HSE06-D3(BJ)": [4.1, 3.9, 3.2], "ωB97M-V": [3.7, 2.8, 2.1]}, "other_reactions": [{"equation": "MoOCl₄ → MoOCl₃* + Cl*", "r²SCAN+rVV10": {"reaction_energy_eV": -1.61}, "notes_on_the_results": {"doubts": ["At 400 °C its product mostly falls back.", "A path with a saddle 0.19 eV lower was passed over, for its poorer product or its other stages."]}}], "notes_on_the_results": {"doubts": ["D3's coefficients for Mo switch near these structures, by a step of about 0.08 eV for each such atom, so HSE06-D3(BJ)'s values are less sure."]}}}, "co_reactant_on_the_clean_surface": {"Mo(110)": {"cell": "1.12 nm², 64 atoms before the gas, 3×3 k-points and 510 eV", "whole_molecule": {"held_by": "2 bonds between its H and the face's Mo", "shortest_distances_Å": {"its H to the face's Mo": 1.88}, "its_most_stretched_bond": "H–H, by 17%", "bader_charge_of_the_bound_molecule_e": -0.17, "binding_energy_eV": {"r²SCAN+rVV10": -0.5, "rev-vdW-DF2": -0.4, "optB88-vdW": -0.35, "spread": "0.15 eV (30%)"}, "vibrations": "calculated", "desorption": {"log10_prefactor_per_second_at_400_C": 14.4, "log10_rate_constant_per_second": {"r²SCAN+rVV10": [10.2, 11.2, 11.7], "rev-vdW-DF2": [11.1, 11.9, 12.3], "optB88-vdW": [11.6, 12.3, 12.6], "spread": [1.4, 1.1, 0.9]}}}, "fastest_reaction_by_r²SCAN+rVV10_at_400_C": {"equation": "H₂ → H* + H*", "doubts": ["Some of these results are doubtful; see the notes after them."], "sort": "scission of its H–H bond", "lengths_at_its_top_Å": {"H–H, parting": 1.06}, "bader_charge_of_the_gas's_atoms_at_its_end_e": -0.98, "barrier_eV": {"r²SCAN+rVV10": 0.05, "rev-vdW-DF2": 0.07, "optB88-vdW": 0.08, "spread": "0.03 eV"}, "top_eV": {"r²SCAN+rVV10": -0.45, "rev-vdW-DF2": -0.34, "optB88-vdW": -0.27, "spread": "0.18 eV (40%)"}, "reaction_energy_eV": {"r²SCAN+rVV10": -1.62, "rev-vdW-DF2": -1.41, "optB88-vdW": -1.33, "spread": "0.29 eV (18%)"}, "vibrations": "calculated", "log10_prefactor_per_second_at_400_C": 13.0, "notes_on_the_results": {"doubts": ["By r²SCAN+rVV10 at 400 °C its H could return within a second, so its rate holds only if that H is carried off."]}}, "log10_rate_of_the_fastest_reaction_per_site_per_second": {"r²SCAN+rVV10": [6.2, 6.2, 6.1], "rev-vdW-DF2": [6.2, 6.1, 6.0], "optB88-vdW": [6.2, 6.0, 5.9], "spread": [0.0, 0.2, 0.2]}}}, "co_reactant_on_what_the_precursor_leaves_at_250_C": {"TiO₂": {"the_fragment": "It's the product of O–H* + MoOCl₄ → O–MoOCl₃* + HCl. The fragment is taken as given. By r²SCAN+rVV10 at 250 °C and 10 Pa it forms at 10^4.1 s⁻¹ for each site. An atom that is called the face's may be the fragment's.", "cell": "1.46 nm², 121 atoms before the gas, 1×1 k-points and 540 eV", "whole_molecule": {"held_by": "no bond or hydrogen bond, going by distances", "shortest_distances_Å": {"its H to the face's Ti": 3.31}, "bader_charge_of_the_bound_molecule_e": 0.0, "binding_energy_eV": {"r²SCAN+rVV10": -0.07, "rev-vdW-DF2": -0.06, "optB88-vdW": -0.08, "HSE06-D3(BJ)": -0.08, "ωB97M-V": -0.08, "spread": "0.02 eV"}, "vibrations": "calculated", "desorption": {"log10_prefactor_per_second_at_400_C": 12.2, "log10_rate_constant_per_second": {"r²SCAN+rVV10": [12.7, 12.6, 12.5], "rev-vdW-DF2": [12.8, 12.7, 12.6], "optB88-vdW": [12.6, 12.5, 12.4], "HSE06-D3(BJ)": [12.5, 12.5, 12.4], "ωB97M-V": [12.6, 12.5, 12.5], "spread": [0.3, 0.2, 0.2]}}}, "fastest_reaction_by_r²SCAN+rVV10_at_400_C": {"equation": "MoOCl₃* + H₂ → MoHOCl₂* + HCl", "doubts": ["Where a top has no imaginary vibration, its softest one is taken as the reaction's.", "Some of these results are doubtful; see the notes after them."], "sort": "transfer of its hydrogen to the fragment's Cl", "lengths_at_its_top_Å": {"H–H, parting": 0.99, "H–Cl, forming": 1.54, "Mo–H, forming": 1.84}, "barrier_eV": {"r²SCAN+rVV10": 0.75, "rev-vdW-DF2": 0.75, "optB88-vdW": 0.78, "HSE06-D3(BJ)": 0.7, "ωB97M-V": 0.93, "spread": "0.23 eV (31%)"}, "top_eV": {"r²SCAN+rVV10": 0.68, "optB88-vdW": 0.7, "HSE06-D3(BJ)": 0.62, "ωB97M-V": 0.86}, "reaction_energy_with_the_by_product_in_the_gas_eV": {"r²SCAN+rVV10": 1.02, "rev-vdW-DF2": 0.95, "optB88-vdW": 1.02, "HSE06-D3(BJ)": 0.84, "ωB97M-V": 0.81, "spread": "0.21 eV (21%)"}, "the_same_with_the_product_settled_to_a_lower_form_which_the_rates_do_not_use_eV": {"r²SCAN+rVV10": 0.84, "rev-vdW-DF2": 0.72, "optB88-vdW": 0.73, "HSE06-D3(BJ)": 0.41, "ωB97M-V": 0.48, "spread": "0.43 eV (51%)"}, "desorption_barrier_of_the_by_product_eV": {"r²SCAN+rVV10": 0.38, "rev-vdW-DF2": 0.31, "optB88-vdW": 0.39, "HSE06-D3(BJ)": 0.4, "ωB97M-V": 0.37, "spread": "0.09 eV (24%)"}, "vibrations": "calculated", "log10_prefactor_per_second_at_400_C": 9.4, "notes_on_the_results": {"doubts": ["Its top has no imaginary vibration among the atoms that were moved, so it's very flat, or needs more of the face to move."]}}, "log10_rate_of_the_fastest_reaction_per_site_per_second": {"r²SCAN+rVV10": [-3.8, -2.2, -1.2], "rev-vdW-DF2": [-3.8, -1.3], "optB88-vdW": [-4.0, -1.3], "HSE06-D3(BJ)": [-3.1, -1.7, -0.8], "ωB97M-V": [-5.4, -3.5]}, "other_reactions": [{"equation": "MoOCl₃* + H₂ → MoHCl₃(OH)*", "r²SCAN+rVV10": {"top_eV": 1.65, "reaction_energy_eV": 0.58}, "notes_on_the_results": {"doubts": ["At 400 °C its product mostly falls back."]}}]}}, "comparison": {"about": "These are calculated steps on ideal slabs, and no forecast of whether or where a film grows, even where the methods agree. A rule that we built on such steps called 22 of 50 published cases of selective deposition rightly (44%), where always saying “no selectivity” gets 25. What follows comes from the same states as the rates above. The precursor's uptake is how often an empty site gains it for at least a second. Where the bound molecule stays that long, every collision is assumed to count, less any that a calculated saddle before that state turns back. Otherwise it's the collisions times the chance of its likeliest reaction that leaves its central atom there. It has a range where a product can fall back or carry that atom off, or where the whole molecule, if it ignored its neighbours, would fill most sites but leaves within a second, as the further step that uses that state up takes a second or no time. Where r²SCAN+rVV10 has a by-product leave within that second, its calculated exit is the further step, and gives no range.", "log10_of_the_precursor's_uptake_on_Mo(110)_over_that_on_TiO₂": {"r²SCAN+rVV10": [0.0, 0.3], "optB88-vdW": [0.1, 0.7, 1.4]}, "at_400_C": "By r²SCAN+rVV10, on Mo(110) the precursor is taken up by reacting (MoOCl₄ → MoOCl₃* + Cl*), at about 10^4 s⁻¹. On Mo(110) DFT didn't search for a barrier on the way to that path's start, so the rate may be too high. On TiO₂ the precursor is taken up by reacting (O–H* + MoOCl₄ → O–MoOCl₃* + HCl), at about 10^4 s⁻¹. Its calculated uptake is within tenfold on the two by r²SCAN+rVV10 and optB88-vdW, but at least tenfold faster on Mo(110) by rev-vdW-DF2. It's over 1 s⁻¹ on both by all 3 methods."}, "run_times": {"about": "Measured hours of all the calculations that this pair draws on, most of which other records share. A card is a GPU.", "programs": ["dft", "dft", "PET-MAD-S 1.6.0", "simple-dftd3 1.7"], "r²SCAN+rVV10": {"core_hours": 427.24, "card_hours": 0.03}, "rev-vdW-DF2": {"core_hours": 22.34}, "optB88-vdW": {"core_hours": 21.88}, "HSE06-D3(BJ)": {"core_hours": 27.78, "card_hours": 0.05}, "ωB97M-V": {"core_hours": 99.75, "card_hours": 0.09}, "searches, and other runs": {"core_hours": 146.59, "card_hours": 0.14}}}